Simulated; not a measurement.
{"formula": "SrZn2P2", "space_group": "I4/mmm", "property": "band gap", "method": {"name": "HSE06, without phonons or spin–orbit coupling, but for the values that name the coupling", "program": "dft", "known_error": "In our tests on 27 semiconductors to which it gave under 1 eV, HSE06 missed the measured gap by 0.2 eV on average."}, "notes": ["Coordinates of k are in the reciprocal axes of the conventional cell."], "values": {"band_gap_eV": 0.93, "gap_type": "indirect", "valence_top_at": "Γ", "conduction_bottom_at": "zone-boundary point k = (0, 0, 1)", "least_direct_gap_eV": 1.36, "least_direct_gap_at": "zone-boundary point k = (0, 0, 1)", "band_gap_with_spin_orbit_eV": 0.93}, "measured": ["Measured on SrZn2P2 (P-3m1): band gap 1.7 eV (powder, diffuse reflectance).", "Measured on SrZn2P2 (P-3m1): optical gap 1.7 eV (an indirect gap, at an unstated temperature, from a diffuse-reflectance Tauc plot, on a powder).", "Measured on SrZn2P2 (P-3m1): smallest direct gap 1.89 eV (powder, diffuse reflectance)."], "structure": {"cell": {"a": 3.924, "c": 12.994}, "sites": [["Sr", "2a", 0, 0, 0], ["Zn", "4d", 0, 0.5, 0.25], ["P", "4e", 0, 0, 0.364]], "relaxed_in": "r²SCAN", "starting_structure": "a calculated one from the Alexandria database"}, "ground_state": {"method": "r²SCAN", "program": "dft", "energy_above_hull_meV_per_atom": 87, "band_gap_eV": 0.52, "magnetic_order": "none"}, "notes_on_the_results": {"notes": ["Spin–orbit coupling doesn't change the gap in r²SCAN on this structure, and so is taken not to change HSE06's.", "The remaining notes are on the crystal's structure and ground state.", "The crystal lies 87 meV per atom above another structure of this formula, one from the Materials Project in space group P-3m1."]}, "run_times": {"this_property": ["HSE06 single point with band energies (5 atoms, 147 k-points, bands at 3 k-points): 10 s on 16 vCPUs (Intel Xeon).", "r²SCAN+SOC single point with band energies (5 atoms, 147 k-points, with a search for the band edges over many further k-points): 7 s on 16 vCPUs (Intel Xeon).", "Together these used 4.5 vCPU-minutes.", "Of these, the runs added for a study of the band edges with spin–orbit coupling (methods run: r²SCAN+SOC) used 1.9 vCPU-minutes.", "A calculation may also rest on runs that weren't added for it."]}}